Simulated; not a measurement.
{"formula": "MnCrGeO6", "space_group": "P4_2nm", "property": "relaxed structure and formation energy", "method": {"name": "r²SCAN+U (U = 1.7 eV on Mn and 1 eV on Cr)", "program": "dft", "known_error": "On oxides and halides with a U in our tests, it missed measured formation enthalpies by 0.03 eV per atom and volumes by 1% on average. Its competing phases and elements may have used any of our builds. Put on one zero, their energies agreed within 0.13 meV per atom in nine of ten, but about one magnetic run in fifty ended in another state."}, "notes": ["A learned potential took the relaxation's first steps, and DFT finished it. No distortion of lower symmetry was looked for, except any that an order of spins or orbitals brings, so the crystal may be unstable against one.", "The hull is built from a list of measured and predicted phases of these elements, in the same method. Most of those were relaxed by a learned potential and then loosely by DFT, which in a few left the potential's cell as it was.", "The energies of the metals with a U, and of O₂, F₂ and Cl₂, each have a shift that is fitted to measured formation enthalpies.", "A label such as O1 counts that element's sites, in the structure's order.", "The formation energy is relative to Mn's fitted energy, Cr's fitted energy, diamond Ge and O₂'s fitted energy.", "Our list of phases has no other structure of this formula, so none was compared.", "Its gap is called direct or indirect in the zone of the magnetic cell, which is twice as large as the crystal's primitive cell and folds its bands.", "In our tests on oxides, the gap in r²SCAN with a U missed measured ones by 0.5 eV on average, and was about as often too wide as too narrow.", "r²SCAN+U can choose the wrong magnetic order, or give one to a crystal that really has none."], "caution": "Some of these results are doubtful; see the notes after them.", "values": {"formation_energy_eV_per_atom": -1.922, "energy_above_hull_meV_per_atom": 21, "band_gap_eV": 0.86, "gap_is_direct": false, "least_direct_gap_eV": 0.94, "density_g_per_cm3": 5.44, "volume_Å3_per_atom": 9.34, "magnetic_order": "antiferromagnetic", "kind_of_order_is_decided_in_this_method": true, "net_moment_μB_per_formula_unit": 0.0, "dimensions_of_bonding": 3, "is_polar": true, "nearest_neighbours_Å": {"Ge–O": 1.88, "Mn–O": 1.88, "Cr–O": 1.89}, "neighbours": {"Mn": "6 O (2 at 1.88, 2 at 1.89 and 2 at 1.91 Å) [MnO₆ octahedron, angles 79 to 100°]", "Cr": "6 O (2 at 1.89, 2 at 1.90 and 2 at 1.91 Å) [CrO₆ octahedron, angles 79 to 100°]", "Ge": "6 O (2 at 1.88 and 4 at 1.89 Å) [GeO₆ octahedron, angles 80 to 99°]", "O1": "1 Ge at 1.89 Å, 1 Cr at 1.89 Å and 1 Mn at 1.91 Å", "O2": "1 Ge at 1.88 Å, 1 Mn at 1.89 Å and 1 Cr at 1.91 Å", "O3": "1 Mn at 1.88 Å, 1 Ge at 1.89 Å and 1 Cr at 1.90 Å"}, "shortest_distances_of_other_pairs_Å": {"Mn–Cr": 2.89, "Cr–Ge": 2.89, "Mn–Ge": 2.92}, "lowest_mixture_of_other_formulas": [{"formula": "MnGeO4", "space_group": "Cmmm", "share_of_atoms": 0.667, "formation_energy_eV_per_atom": -1.877, "structure_is_by_analogy": true}, {"formula": "CrO2", "space_group": "P4_2/mnm", "share_of_atoms": 0.333, "formation_energy_eV_per_atom": -2.077, "structure_is_from": "the Materials Project"}], "energy_above_that_mixture_meV_per_atom": 21}, "structure": {"cell": {"a": 4.397, "c": 8.702}, "sites": [["Mn", "2a", 0, 0, 0], ["Cr", "2a", 0, 0, 0.332], ["Ge", "2a", 0, 0, 0.6642], ["O", "4c", 0.1956, 0.1956, 0.8307], ["O", "4c", 0.1959, 0.1959, 0.5004], ["O", "4c", 0.1966, 0.1966, 0.1644]], "relaxed_in": "r²SCAN+U (U = 1.7 eV on Mn and 1 eV on Cr)", "before_relaxation": {"source": "a calculated one from the Alexandria database", "space_group": "P4_2nm", "cell": {"a": 4.472, "c": 8.859}, "sites": [["Mn", "2a", 0, 0, 0], ["Cr", "2a", 0, 0, 0.3317], ["Ge", "2a", 0, 0, 0.6643], ["O", "4c", 0.1943, 0.1943, 0.8302], ["O", "4c", 0.1946, 0.1946, 0.5011], ["O", "4c", 0.1965, 0.1965, 0.1648]]}}, "notes_on_the_results": {"notes": ["Through its 6 O, Mn shares edges with 1 Cr and 1 Ge, and corners with 4 Cr and 4 Ge. Through its 6 O, Cr shares edges with 1 Mn and 1 Ge, and corners with 4 Mn and 4 Ge. Through its 6 O, Ge shares edges with 1 Mn and 1 Cr, and corners with 4 Mn and 4 Cr.", "Occupations of the d shells' natural orbitals, out of 1 for each spin, with U = 1 eV on Cr and 1.7 eV on Mn: Mn, majority 0.99 × 3, 0.49, 0.47 and minority 0.32, 0.31, 0.16, 0.13, 0.08; Cr, majority 0.97, 0.96, 0.40, 0.39, 0.38 and minority 0.32, 0.31, 0.20, 0.15, 0.09.", "The electrons with a U may settle in several states, and this is the lowest that a search found in this cell."]}, "run_times": {"relaxation_and_ground_state": ["The learned potential PET-OMat, first guess at the structure, which DFT may not use (18 atoms): 8 s on 4 vCPUs (AMD EPYC).", "r²SCAN+U single point, 18 runs: from 14 s (18 atoms, 100 k-points, light settings) to 47 s (18 atoms, 75 k-points, spin-polarised) on 4 vCPUs (AMD EPYC), summing to 8.7 min.", "r²SCAN+U single point, 11 runs (spin-polarised): from 14 s (36 atoms, 75 k-points, light settings) to 75 s (36 atoms, 144 k-points) on 16 vCPUs (AMD EPYC), summing to 5.2 min.", "r²SCAN+U search for the lowest filling of the orbitals, 2 runs (spin-polarised, light settings): 33 s (36 atoms, 9 k-points) and 73 s (18 atoms, 18 k-points) on 4 vCPUs (AMD EPYC).", "r²SCAN+U relaxation, 3 runs (spin-polarised): from 22 s (18 atoms, 100 k-points, 6 steps) to 82 s (36 atoms, 60 k-points, 9 steps) on 16 vCPUs (AMD EPYC), summing to 2.4 min.", "r²SCAN+U single point with band energies, 2 runs (36 atoms, 144 k-points, spin-polarised): 39 s (bands at 10 k-points) and 60 s (bands at 59 k-points) on 16 vCPUs (AMD EPYC).", "Together these used 3.2 vCPU-hours."]}}